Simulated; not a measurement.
{"material": "amorphous Zr₀.₆Ga₀.₄O₁.₈ on 4H-SiC", "family": "amorphous insulators on GaN and silicon carbide", "design": {"channel": "4H-SiC", "host": "Zr", "guest": "Ga", "share": 0.4, "nitrogen": 0}, "what": "one cell of amorphous Zr₀.₆Ga₀.₄O₁.₈", "formula": "Ga16Zr24O72", "method": "Quenched from the melt with the learned potential PET-MAD, which also gave the vibrations, and relaxed with its cell in r²SCAN (our DFT code). The gap with vibrations is from one snapshot, so its difference from the gap at rest is noisy. A gap is at Γ. It passes over one filled level for every 20 anions, and up to as many empty ones that are spread over fewer than ten atoms. The optical permittivity is from r²SCAN in VASP.", "check_against_measurements": {"summary": "Barriers for holes were compared with 18 photoemission values from three groups, mostly of simple oxides on GaN. A change of insulator within one group's values was 0.63 eV off, against 1.03 eV for predicting no change, but among the metal oxides alone it was hardly better than predicting no change. Barriers for electrons failed the same check (1.6 eV off, no better than no change), and oxynitrides, the interface's own dipole and the other properties are unchecked.", "properties": {"barrier for holes": {"bar": "missed, with an error in a change of 0.63 eV, where 0.5 was allowed and predicting no change gives 1.03", "least_change_taken_as_resolved": "0.65 eV"}}, "failed": {"barrier for electrons": "an error in a change of 1.63 eV, against a bar of 0.50 and 1.60 for predicting no change"}}, "known_limit": "Against 12 measured cases on GaN and SiC, ten of this method's conduction edges were within about 0.8 eV, as often high as low. MgO's was about 3 eV too low, and that of an oxide of Al and Ti 1.5 eV too high. So a change in the barrier for electrons between insulators was no better than predicting none.", "caveats": ["By our own rule, a cell is partly crystallised if its cations' strongest Bragg peak is over half a perfect crystal's. Glassy ones have 0.15 to 0.4 of it, and some lie between.", "The hybrid's gaps of these glasses can miss those of real films by about 2 eV either way. Silica's is 9.9 eV against a measured 8.9 (Afanas'ev and Stesmans, 2000), and MgO's barriers on GaN are 2.3 eV for holes and 0.1 for electrons, against a measured 1.2 and 2.8 (Supardan and colleagues, 2019)."], "quench_ps": 13.8, "partly_crystallised": false, "density_g_cm3": 5.4, "optical_permittivity_zz": 4.264, "gap_ev": {"r2scan": 4.204, "hse06": 5.306, "dielectric_dependent_pbe0": 5.91, "dielectric_dependent_pbe0_with_vibrations": 5.532}, "cations": {"Ga": {"anions_around": 4.688, "median_bond_angstrom": 1.904}, "Zr": {"anions_around": 6.542, "median_bond_angstrom": 2.131}}, "largest_force_left_ev_angstrom": 0.041, "structure_from_learned_potential": {"lattice_angstrom": [[11.221, 0.0, 0.0], [0.0, 11.221, 0.0], [0.0, 0.0, 11.221]], "sites_fractional": [["Zr", 0.1371, 0.9201, 0.9484], ["Ga", 0.0038, 0.6078, 0.8835], ["O", 0.9157, 0.1708, 0.1628], ["Zr", 0.364, 0.7366, 0.601], ["O", 0.4026, 0.4422, 0.8794], ["O", 0.3407, 0.4653, 0.2783], ["Zr", 0.1528, 0.2989, 0.5933], ["Zr", 0.6436, 0.4918, 0.2079], ["Zr", 0.8261, 0.7168, 0.1104], ["O", 0.2587, 0.1258, 0.5802], ["Zr", 0.6285, 0.043, 0.7627], ["O", 0.5263, 0.7712, 0.4878], ["O", 0.3929, 0.7177, 0.9893], ["O", 0.1749, 0.694, 0.6055], ["O", 0.1478, 0.5195, 0.8526], ["O", 0.0003, 0.8983, 0.8072], ["O", 0.6354, 0.3153, 0.1352], ["O", 0.057, 0.7868, 0.4359], ["O", 0.5239, 0.6154, 0.2919], ["Zr", 0.2969, 0.2919, 0.2678], ["O", 0.2921, 0.1094, 0.3345], ["O", 0.7885, 0.138, 0.7093], ["O", 0.5905, 0.6205, 0.8505], ["Zr", 0.316, 0.9694, 0.2053], ["O", 0.7406, 0.5527, 0.0635], ["Zr", 0.1566, 0.0234, 0.4547], ["O", 0.2694, 0.8967, 0.6075], ["O", 0.7343, 0.8908, 0.757], ["O", 0.5633, 0.2664, 0.5611], ["O", 0.096, 0.2024, 0.4405], ["O", 0.358, 0.6572, 0.77], ["Zr", 0.3803, 0.6261, 0.1632], ["Zr", 0.4252, 0.1785, 0.5037], ["Ga", 0.2445, 0.3889, 0.8503], ["O", 0.123, 0.2715, 0.2108], ["O", 0.2275, 0.8978, 0.3464], ["Zr", 0.5606, 0.8015, 0.3153], ["Zr", 0.7187, 0.3024, 0.4811], ["O", 0.4667, 0.0803, 0.6779], ["Ga", 0.8531, 0.8465, 0.8572], ["Ga", 0.9045, 0.8612, 0.3941], ["Zr", 0.8221, 0.2907, 0.8092], ["O", 0.7945, 0.3789, 0.629], ["O", 0.8346, 0.6945, 0.917], ["O", 0.9418, 0.7973, 0.2345], ["O", 0.4729, 0.2483, 0.3387], ["Ga", 0.1082, 0.8111, 0.2619], ["O", 0.6528, 0.9989, 0.5767], ["O", 0.8778, 0.4838, 0.8275], ["Zr", 0.5587, 0.1624, 0.2071], ["Ga", 0.3375, 0.1456, 0.9732], ["O", 0.9352, 0.5853, 0.4834], ["O", 0.1769, 0.8676, 0.1191], ["O", 0.2279, 0.0777, 0.0777], ["Ga", 0.898, 0.5154, 0.3412], ["Ga", 0.4769, 0.5337, 0.7651], ["O", 0.5228, 0.9937, 0.3412], ["Ga", 0.7334, 0.5493, 0.8999], ["Zr", 0.1427, 0.6078, 0.4455], ["O", 0.871, 0.8311, 0.5603], ["Ga", 0.6012, 0.9295, 0.0658], ["O", 0.9912, 0.0086, 0.3569], ["O", 0.7322, 0.8727, 0.384], ["O", 0.0019, 0.2523, 0.6926], ["O", 0.1364, 0.7453, 0.9022], ["O", 0.6522, 0.7925, 0.1472], ["O", 0.4823, 0.5229, 0.6066], ["O", 0.8544, 0.3582, 0.3538], ["O", 0.6252, 0.4339, 0.3885], ["O", 0.2452, 0.5464, 0.0623], ["Zr", 0.8303, 0.0841, 0.0283], ["Ga", 0.9292, 0.1192, 0.6248], ["O", 0.1222, 0.4578, 0.5339], ["O", 0.8208, 0.8999, 0.0113], ["O", 0.6921, 0.1679, 0.3435], ["O", 0.4764, 0.1925, 0.9072], ["O", 0.4102, 0.8058, 0.2175], ["Zr", 0.9511, 0.1981, 0.335], ["O", 0.4003, 0.2554, 0.1202], ["Ga", 0.5003, 0.7648, 0.8649], ["Ga", 0.2611, 0.6385, 0.9113], ["O", 0.785, 0.6071, 0.2669], ["Ga", 0.1104, 0.5687, 0.1524], ["O", 0.4646, 0.0244, 0.111], ["Ga", 0.3169, 0.0232, 0.7028], ["O", 0.7189, 0.6413, 0.636], ["O", 0.669, 0.3871, 0.8739], ["O", 0.198, 0.6701, 0.2578], ["O", 0.3301, 0.6213, 0.4585], ["Zr", 0.6781, 0.8113, 0.5963], ["O", 0.2706, 0.0157, 0.8588], ["O", 0.5031, 0.5045, 0.0922], ["Zr", 0.4474, 0.4768, 0.4401], ["O", 0.0517, 0.5068, 0.2903], ["O", 0.5614, 0.9155, 0.9101], ["O", 0.6916, 0.0484, 0.139], ["O", 0.2756, 0.3177, 0.7126], ["Zr", 0.0755, 0.2007, 0.0531], ["O", 0.9276, 0.2478, 0.9461], ["O", 0.989, 0.6163, 0.056], ["Ga", 0.6713, 0.0257, 0.4185], ["O", 0.0418, 0.0024, 0.5992], ["O", 0.9692, 0.6712, 0.7284], ["Zr", 0.8627, 0.55, 0.6401], ["O", 0.0125, 0.0377, 0.9985], ["O", 0.7134, 0.1428, 0.9052], ["O", 0.5096, 0.8135, 0.7039], ["Zr", 0.0398, 0.8143, 0.6378], ["O", 0.2111, 0.2664, 0.9513], ["O", 0.3247, 0.3303, 0.4717], ["Zr", 0.5264, 0.347, 0.9828], ["O", 0.8532, 0.1618, 0.4858]]}, "structure_after_r2scan": {"lattice_angstrom": [[10.823, 0.359, 0.184], [0.359, 11.183, 0.052], [0.184, 0.052, 11.338]], "sites_fractional": [["Zr", 0.1279, 0.9228, 0.9359], ["Ga", 0.006, 0.6132, 0.8883], ["O", 0.9446, 0.1903, 0.1733], ["Zr", 0.3631, 0.7065, 0.6041], ["O", 0.4171, 0.414, 0.8612], ["O", 0.3592, 0.4639, 0.2682], ["Zr", 0.117, 0.302, 0.577], ["Zr", 0.6506, 0.4745, 0.2046], ["Zr", 0.8418, 0.6877, 0.1287], ["O", 0.2889, 0.0931, 0.5443], ["Zr", 0.6183, 0.0428, 0.7819], ["O", 0.5253, 0.7649, 0.488], ["O", 0.3806, 0.7269, 0.991], ["O", 0.1773, 0.6636, 0.6157], ["O", 0.1537, 0.5148, 0.848], ["O", 0.9884, 0.9151, 0.8014], ["O", 0.6526, 0.3011, 0.1564], ["O", 0.0733, 0.7824, 0.4474], ["O", 0.5321, 0.6117, 0.285], ["Zr", 0.2944, 0.2953, 0.2744], ["O", 0.2532, 0.1128, 0.2788], ["O", 0.7841, 0.1343, 0.7574], ["O", 0.5947, 0.6512, 0.8385], ["Zr", 0.3118, 0.9708, 0.1749], ["O", 0.7451, 0.5473, 0.06], ["Zr", 0.161, 0.013, 0.443], ["O", 0.2505, 0.8709, 0.5842], ["O", 0.7131, 0.8752, 0.756], ["O", 0.5685, 0.2711, 0.6054], ["O", 0.0797, 0.1978, 0.4342], ["O", 0.3675, 0.6472, 0.7792], ["Zr", 0.3854, 0.6271, 0.1554], ["Zr", 0.4038, 0.2264, 0.5631], ["Ga", 0.2575, 0.3835, 0.8248], ["O", 0.1579, 0.3372, 0.1476], ["O", 0.2216, 0.8953, 0.3212], ["Zr", 0.5617, 0.8026, 0.3145], ["Zr", 0.7173, 0.3076, 0.5094], ["O", 0.4344, 0.0984, 0.7218], ["Ga", 0.8403, 0.8629, 0.8571], ["Ga", 0.9081, 0.8422, 0.4055], ["Zr", 0.829, 0.3157, 0.8152], ["O", 0.8015, 0.3925, 0.6387], ["O", 0.8465, 0.7222, 0.9433], ["O", 0.9453, 0.7824, 0.246], ["O", 0.4553, 0.2286, 0.3788], ["Ga", 0.1154, 0.8, 0.2426], ["O", 0.6243, 0.0063, 0.5942], ["O", 0.8789, 0.5012, 0.8328], ["Zr", 0.557, 0.1531, 0.2329], ["Ga", 0.3455, 0.114, 0.8896], ["O", 0.921, 0.6181, 0.4663], ["O", 0.1686, 0.8696, 0.1039], ["O", 0.2441, 0.0646, 0.0269], ["Ga", 0.9102, 0.4979, 0.3584], ["Ga", 0.5104, 0.5205, 0.7677], ["O", 0.5319, 0.9884, 0.344], ["Ga", 0.727, 0.5698, 0.9027], ["Zr", 0.1377, 0.6062, 0.4464], ["O", 0.8747, 0.84, 0.5725], ["Ga", 0.6253, 0.94, 0.0576], ["O", 0.9767, 0.9947, 0.3649], ["O", 0.7308, 0.8637, 0.4048], ["O", 0.9965, 0.2431, 0.7013], ["O", 0.1249, 0.7424, 0.8996], ["O", 0.6788, 0.8038, 0.1501], ["O", 0.4711, 0.5271, 0.6051], ["O", 0.8626, 0.3485, 0.3843], ["O", 0.6218, 0.4203, 0.3906], ["O", 0.2631, 0.5413, 0.0542], ["Zr", 0.8297, 0.1331, 0.0423], ["Ga", 0.9219, 0.1014, 0.6563], ["O", 0.0562, 0.4661, 0.5652], ["O", 0.7583, 0.9848, 0.949], ["O", 0.7068, 0.1619, 0.3625], ["O", 0.5034, 0.1648, 0.9149], ["O", 0.4153, 0.8048, 0.2111], ["Zr", 0.9155, 0.1687, 0.3485], ["O", 0.4225, 0.2587, 0.1412], ["Ga", 0.4785, 0.7788, 0.8626], ["Ga", 0.2616, 0.6318, 0.9135], ["O", 0.7966, 0.5744, 0.2642], ["Ga", 0.1283, 0.5148, 0.1549], ["O", 0.4837, 0.0216, 0.1272], ["Ga", 0.3416, 0.9725, 0.6712], ["O", 0.7176, 0.6401, 0.6265], ["O", 0.65, 0.4276, 0.8442], ["O", 0.197, 0.6518, 0.2488], ["O", 0.3263, 0.6315, 0.4428], ["Zr", 0.6777, 0.8104, 0.5932], ["O", 0.259, 0.983, 0.8201], ["O", 0.5163, 0.4953, 0.0807], ["Zr", 0.444, 0.4858, 0.4254], ["O", 0.0743, 0.4834, 0.3149], ["O", 0.5343, 0.9227, 0.915], ["O", 0.7119, 0.0573, 0.1547], ["O", 0.2694, 0.3109, 0.6778], ["Zr", 0.0981, 0.2104, 0.0392], ["O", 0.9511, 0.2729, 0.9471], ["O", 0.0019, 0.5882, 0.0652], ["Ga", 0.6617, 0.0245, 0.4388], ["O", 0.0496, 0.003, 0.5972], ["O", 0.9622, 0.6827, 0.7338], ["Zr", 0.8815, 0.559, 0.6368], ["O", 0.0021, 0.0487, 0.9984], ["O", 0.7171, 0.2454, 0.9468], ["O", 0.4649, 0.84, 0.7014], ["Zr", 0.053, 0.8162, 0.6422], ["O", 0.2259, 0.2464, 0.9045], ["O", 0.289, 0.3619, 0.4633], ["Zr", 0.5403, 0.3274, 0.9875], ["O", 0.8389, 0.1562, 0.5253]]}, "run_times": ["r²SCAN and HSE06 on the channel's crystal in our DFT code (8 atoms): 8 s on 16 vCPUs (Intel Xeon).", "melt, quench and vibrations of the glass with PET-MAD, 6 runs (112 atoms): 2,018 to 3,136 s each on 4 vCPUs (AMD EPYC).", "r²SCAN relaxation of the glass in our DFT code, 6 runs (112 atoms): 100 to 1,210 s each on 16 vCPUs (AMD EPYC, Intel Xeon).", "levels of the glass in our DFT code, once with HSE06 and twice with dielectric-dependent PBE0, 6 runs (112 atoms): 332 to 694 s each on 16 vCPUs (AMD EPYC, Intel Xeon).", "melt and quench of the insulator on the channel with PET-MAD, 10 runs (278 atoms): 1,293 to 3,552 s each on 16 vCPUs (AMD EPYC).", "r²SCAN relaxation of the stack in our DFT code, 10 runs (374 atoms): 189 to 308 s each on 16 vCPUs (AMD EPYC, Intel Xeon)."]}